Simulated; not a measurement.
{"material": "amorphous Sn₅₁Ga₃₉Zn₁₀ oxide", "nominal_atomic_percent": {"Ga": 14.42, "O": 63.03, "Sn": 18.85, "Zn": 3.7}, "how_its_cells_were_made": "The learned potential PET-MAD-S 1.6 cooled 6 melts of about 98 atoms (starting temperature 3000 to 3500 K) at 66 to 230 K/ps, with its pressure corrected to DFT's, to 45% of their starting temperature, and then to 300 K in a few ps. VASP, in r²SCAN+rVV10 without spin, then relaxed each glass's atoms and volume at 0 K. Springs kept the hot anions from pairing. So fast a quench leaves more disorder than a real glass has, and the composition may really crystallise or unmix.", "cells": 6, "density": {"method": "The volume that VASP's r²SCAN+rVV10 gave after the learned potential's quench.", "known_error": "It was 4% from the measured density (root mean square) in 45 oxide glasses and dense films.", "g_per_cm3": 6.03}, "thermal_conductivity": {"method": "Calculated by the harmonic theory of Allen and Feldman, in r²SCAN+rVV10 without spin, by our plane-wave PAW DFT code. That relaxed each cell's atoms again at its volume, to 0.003 eV/Å, and found its force constants by perturbation theory, at 500 eV and Γ. They were interpolated to 4×4×4 wavevectors, with the long-ranged forces of the Born charges. A mode's diffusivity sums its couplings to the others by the heat flux, and we gave that sum's delta function a Gaussian's standard deviation of 1.1 to 1.2 meV, which is four spacings of the lower half of the modes. The modes have Bose–Einstein statistics, and the structure is frozen at every temperature. Anharmonicity, the long free paths of sound waves, any electrons' heat and a film's interfaces are left out.", "known_error": "It usually reads low, and it failed its check on films. For about 55 bulk oxide glasses at room temperature, it gave a median 0.8 of the measured value, and 0.65 to 1.1 for eight in ten. About a quarter of those were measured as diffusivities, which we multiplied by our own heat capacities. For 19 oxide and nitride films the median was 0.8 too, but that range was 0.5 to 1.6, and it predicted the changes between one laboratory's films no better than assuming none. In–Zn and In–Ga–Zn oxides read 0.45 to 0.75, and no oxide of Hf or Zr could be checked. Other temperatures are nearly unchecked, and the cold values can be much lower still, as Si₃N₄'s was at 100 K.", "numerical_tests": "In tests on three to fourteen oxide cells each, other k-points, a higher cutoff or HSE06 moved the value at 300 K by under 2%. Twice the atoms moved Al₂O₃'s by 2%, and SiO₂'s by −1 ± 8%. VASP's force constants, with our own sum, agreed within 3% in two cells.", "at_300_k_w_per_m_k": 0.823, "its_standard_error_over_the_cells": 0.01, "by_cell_at_300_k_w_per_m_k": {"1": 0.795, "2": 0.833, "3": 0.809, "4": 0.816, "5": 0.887, "6": 0.8}, "thermal_diffusivity_at_300_k_mm2_per_s": 0.328, "by_temperature_w_per_m_k": {"100 K": 0.441, "150 K": 0.593, "200 K": 0.698, "250 K": 0.772, "300 K": 0.823, "400 K": 0.888, "500 K": 0.923, "600 K": 0.944}}, "minimum_thermal_conductivity": {"method": "Cahill and Pohl's formula, for comparison, with the speeds of sound from Voigt's averages of VASP's r²SCAN+rVV10 elastic constants. For those a learned potential proposed how the ions follow a strain.", "known_error": "For about 75 oxides and nitrides, the value at 300 K was a median 1.0 times the measured one, and 0.7 to 1.6 for eight in ten. Such cells' Young's moduli average about a fifth under the measured ones, so the speeds are probably a tenth low.", "longitudinal_and_transverse_speeds_km_per_s": [5.46, 2.83], "at_300_k_w_per_m_k": 1.0, "at_high_temperature_w_per_m_k": 1.2}, "thermodynamics": {"method": "Our harmonic sums over the same r²SCAN+rVV10 modes of our DFT code, at constant volume.", "known_error": "They weren't checked against measurements. They leave out anharmonicity, expansion, the glass transition and the configurational entropy.", "heat_capacity_j_per_g_k": {"100 K": 0.173, "150 K": 0.259, "200 K": 0.327, "250 K": 0.379, "300 K": 0.417, "400 K": 0.466, "500 K": 0.493, "600 K": 0.51}, "vibrational_entropy_at_300_k_j_per_k_and_mole_of_atoms": 19.5, "zero_point_energy_mev_per_atom": 69.1}, "vibrations": {"method": "Our sums over the same harmonic r²SCAN+rVV10 modes and Allen–Feldman diffusivities of our DFT code, with the cells pooled. A participation ratio is 1 where all atoms share a mode's energy equally.", "known_error": "They weren't checked against measurements. In four cells of various glasses, VASP's wavenumbers agreed within about 5 cm⁻¹ (root mean square). So small a cell describes the lowest band poorly, and overstates a localised mode's participation ratio.", "columns": ["per cent of the modes", "their mean diffusivity in mm²/s", "per cent of the conductivity at 300 K", "their mean participation ratio at Γ", "per cent of the infrared intensity at Γ, by the Born charges of every cell"], "by_wavenumber_per_cm": {"0 to 50": [1.2, 1.102, 5.3, 0.16, 0.1], "50 to 100": [6.8, 0.518, 14.2, 0.28, 0.8], "100 to 150": [10.0, 0.441, 17.4, 0.32, 1.7], "150 to 200": [10.0, 0.402, 15.3, 0.39, 3.8], "200 to 250": [9.3, 0.342, 11.7, 0.41, 6.4], "250 to 300": [8.4, 0.284, 8.4, 0.39, 8.0], "300 to 350": [6.9, 0.222, 5.1, 0.36, 7.3], "350 to 400": [5.4, 0.188, 3.2, 0.29, 8.0], "400 to 450": [5.3, 0.211, 3.2, 0.24, 10.5], "450 to 500": [5.7, 0.244, 3.7, 0.26, 13.0], "500 to 550": [5.7, 0.25, 3.5, 0.26, 12.0], "550 to 600": [5.8, 0.229, 3.0, 0.27, 9.5], "600 to 650": [5.5, 0.22, 2.5, 0.23, 6.9], "650 to 700": [5.1, 0.202, 1.9, 0.19, 5.6], "700 to 750": [4.1, 0.148, 1.0, 0.13, 3.2], "750 to 800": [3.2, 0.08, 0.4, 0.09, 1.7], "800 to 850": [1.3, 0.032, 0.1, 0.04, 1.2], "850 to 900": [0.2, 0.011, 0.0, 0.02, 0.3]}}, "dielectric_response": {"method": "Perturbation theory in r²SCAN+rVV10 by our DFT code, on a shifted 2×2×2 mesh, with the ions' part from the harmonic modes at Γ. One soft mode can dominate that part in a cell, so these are medians over every cell.", "known_error": "These weren't themselves checked against measurements. In 356 oxide cells both constants were a median 2% above those of a method in VASP, whose static constant erred by about 25% against measured oxides. That one was 1.6 to 1.8 times too high for five of nine films with much La or Zr, and only 0.4 to 0.6 of the four highest measured constants, those of Nb₂O₅, SrTa₂O₆, LaLuO₃ and a bismuth borate.", "electronic_dielectric_constant": 4.0, "static_dielectric_constant": 13.3, "mean_born_charges_e": {"Ga": 3.03, "O": -2.03, "Sn": 4.03, "Zn": 2.25}}, "notes_on_the_results": {"remarks": ["1 of the 6 melts showed Bragg peaks at first, and ended amorphous only when cooled again, faster."]}, "run_times": ["r²SCAN+rVV10 relaxation, perturbation theory with a field and Allen–Feldman sums in our DFT code, 6 runs (97 to 100 atoms): 553 to 697 s each on 16 vCPUs (AMD EPYC)."]}